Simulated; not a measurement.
{"formula": "Cs3As2F9", "space_group": "P-3m1", "property": "spin–orbit splittings at the band edges", "method": {"name": "r²SCAN with spin–orbit coupling", "program": "dft", "known_error": "In our tests on 11 semiconductors with no atom heavier than tellurium, r²SCAN's split-off energies were typically 5% under the measured ones (in Carrier and Wei, arXiv:cond-mat/0403409), while its gaps are usually too narrow, and its spin splittings have had only one test against measurement (Sakano et al., arXiv:1205.3005)."}, "notes": ["The bands, and so the gap, were made self-consistent with spin–orbit coupling, with no atom moved.", "The crystal has an inversion, which with time reversal keeps every level twofold, so no band's spins are split.", "The remaining notes are on the crystal's structure and ground state.", "The gap of a halide in r²SCAN is typically 25 to 35% too narrow, by our tests."], "values": {"r²SCAN_gap_without_the_coupling_eV": 3.93, "r²SCAN_gap_with_the_coupling_eV": 3.84, "valence_top_at": "Γ", "conduction_bottom_at": "A", "valence_spin_splitting_meV": 0, "valence_spin_splitting_coefficient_α_eV_Å": 0, "conduction_spin_splitting_meV": 0, "conduction_spin_splitting_coefficient_α_eV_Å": 0}, "structure": {"cell": {"a": 6.69, "c": 7.683}, "sites": [["Cs", "1a", 0, 0, 0], ["Cs", "2d", "1/3", "2/3", 0.3247], ["As", "2d", "1/3", "2/3", 0.8372], ["F", "3e", 0.5, 0, 0], ["F", "6i", 0.2045, 0.7955, 0.6949]], "relaxed_in": "r²SCAN", "starting_structure": "a calculated one from the Alexandria database"}, "ground_state": {"method": "r²SCAN", "program": "dft", "energy_above_hull_meV_per_atom": 38, "magnetic_order": "none"}, "notes_on_the_results": {"notes": ["Without the coupling, neither edge is a threefold level that lies clear of the other bands, so no split-off energy is given."]}, "run_times": {"this_property": ["r²SCAN+SOC single point with band energies (14 atoms, 36 k-points, with a search for the band edges over many further k-points): 11 s on 16 vCPUs (AMD EPYC)."]}}